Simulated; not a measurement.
{"formula": "NbRhSb", "space_group": "F-43m", "property": "magnetocrystalline anisotropy and orbital moments", "method": {"name": "r²SCAN with spin–orbit coupling, by second variation with a local stand-in for r²SCAN's exchange–correlation kernel in the spins' response", "program": "dft", "known_error": "We haven't tested its orbital moments against measurements."}, "notes": ["Orbital moments are means over a site's atoms, within atomic spheres, in second variation, and positive where parallel to the atom's spin.", "The finest k-mesh has 729 points, with 46 empty bands and a smearing of 0.1 eV.", "The remaining notes are on the crystal's structure and ground state.", "r²SCAN can give a metal moments that are too large, or that the real one lacks, and can choose the wrong order."], "caution": "The crystal's structure or ground state is in some doubt; see the notes after the results.", "values": {"anisotropy_constant_MJ_per_m3": null, "spin_magnetisation_T": 0.19, "orbital_moments_μB": {"spins along a": {"Nb": -0.024}}}, "structure": {"cell": {"a": 6.191}, "sites": [["Nb", "4a", 0, 0, 0], ["Rh", "4c", 0.25, 0.25, 0.25], ["Sb", "4b", 0.5, 0.5, 0.5]], "relaxed_in": "r²SCAN", "starting_structure": "a calculated one from the Materials Project"}, "ground_state": {"method": "r²SCAN", "program": "dft", "energy_above_hull_meV_per_atom": 160, "magnetic_order": "ferromagnetic"}, "notes_on_the_results": {"notes": ["Spin–orbit coupling is added to the collinear state by second variation. In r²SCAN the spin moments within atomic spheres are Nb 0.69, Rh 0.05 μB.", "The crystal and its order are cubic, so to second order in the coupling no direction is favoured. The fourth-order constant that is left isn't calculated. In a metal it is usually some hundredths of a MJ/m³, but can be much more where an atom has a large orbital moment.", "The remaining notes are on the crystal's structure and ground state.", "Learned potentials relaxed some other structures of this formula and put them higher, and DFT didn't calculate them, so one may still be lower."]}, "run_times": {"this_property": ["r²SCAN single point with force-theorem magnetic anisotropy (3 atoms, 9×9×9 k-mesh, spin-polarised): 18 s on 4 vCPUs (AMD EPYC)."]}}